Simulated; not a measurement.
{"formula": "KCu2OsBr8", "space_group": "P-1", "property": "magnetic ground state among collinear orders", "method": {"name": "r²SCAN+rVV10", "program": "dft", "known_error": "On insulators without a U in our tests, it told rightly whether a magnet has a net moment or is an antiferromagnet in 124 of 135, missed measured ordered moments by 0.4 μB on average, and gave an order to 9 of 22 that really have none. Its competing phases and elements may have used any of our builds. Put on one zero, their energies agreed within 0.13 meV per atom in nine of ten, but about one magnetic run in fifty ended in another state."}, "notes": ["The moments are spins alone, and a site's is that within a sphere whose radius is about 0.4 of its atom's shortest bond. That holds only a third to three quarters of a 4d or 5d ion's spin.", "A label such as Br2 counts that element's sites, in the structure's order.", "The values with spin–orbit coupling rest on a further run, with no atom moved and the spins started along c. All the others leave it out.", "r²SCAN binds monovalent Cu in halides too weakly against divalent Cu and the metal, by 0.3 to 0.5 eV for each Cu atom in our tests against measurement. So it makes the real CuCl, CuBr and CuI unstable, and halides with less Cu too stable.", "Without a U, the gap in r²SCAN+rVV10 of a compound with moments on an open d shell can be several times too narrow.", "The magnetic orders were compared without spin–orbit coupling, which is strong on Os, and can change which is lowest."], "caution": "Some of these results are doubtful; see the notes after them.", "structure": {"cell": {"a": 6.466, "b": 6.832, "c": 8.882, "alpha": 115.42, "beta": 95.34, "gamma": 95.3}, "sites": [["K", "1a", 0, 0, 0], ["Cu", "2i", 0.3674, 0.3573, 0.8293], ["Os", "1b", 0, 0, 0.5], ["Br", "2i", 0.0443, 0.7081, 0.2142], ["Br", "2i", 0.1637, 0.7895, 0.6299], ["Br", "2i", 0.3471, 0.2184, 0.5315], ["Br", "2i", 0.5169, 0.7362, 0.954]], "relaxed_in": "r²SCAN+rVV10", "starting_structure": "a calculated one from the Alexandria database"}, "values": {"magnetic_order": "antiferromagnetic", "kind_of_order_is_decided_in_this_method": true, "net_moment_μB_per_formula_unit": 0.0, "site_moments_μB": {"Cu": [0.27, -0.27], "Os": [1.22, -1.22], "Br2": [0.1, -0.1], "Br3": [0.05, -0.05], "Br4": [0.07, -0.07]}, "with_spin_orbit": {"sizes_of_spin_moments_μB": {"Cu": 0.27, "Os": 1.14}}, "without_it_on_the_same_k_points": {"sizes_of_spin_moments_μB": {"Cu": 0.27, "Os": 1.22}}, "list_of_orders": [{"order": "the ground state's order (spins opposed in all of the Os–Os pairs at 6.46 Å, all at 6.88 Å and all at 8.59 Å)", "energy_meV_per_magnetic_atom": -32}, {"order": "spins opposed in none of the Os–Os pairs at 6.46 Å, all at 6.88 Å and none at 8.59 Å", "energy_meV_per_magnetic_atom": -29}, {"order": "spins opposed in all of the Os–Os pairs at 6.46 Å, none at 6.88 Å and all at 8.59 Å", "energy_meV_per_magnetic_atom": -3.9}, {"order": "parallel spins", "energy_meV_per_magnetic_atom": 0}]}, "ground_state": {"method": "r²SCAN+rVV10", "program": "dft", "energy_above_hull_meV_per_atom": 58}, "notes_on_the_results": {"notes": ["By their coarse meshes of k-points, the list's energies can be several meV off.", "The crystal's relaxation moved far from the starting structure.", "The crystal's strongest bonds, judged by their lengths, formed layers before its relaxation, and now form a three-dimensional network.", "Spins are opposed in all of the Os–Os pairs at 6.47 Å and in all at 6.83 Å. The spins form alternating (1 −1 0) layers, 4.8 Å apart. With its spins parallel, the net moment is 3.00 μB per formula unit, which counts the spin outside the spheres too.", "This is the lowest state found from 22 collinear starts. The list's distances and energies, per Os, are from rougher runs with fewer k-points, on the structure relaxed from parallel spins. With the two compared states relaxed and with the full k-points, this state lies 36 meV per Os below parallel spins. The list leaves out further states, from +9.5 up."]}}